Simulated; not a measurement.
{"formula": "LaRh2Ge2", "space_group": "I4/mmm", "property": "dilute substitutional solute", "of": {"solute": "B", "on_the_site_of": "Ge"}, "method": {"name": "r²SCAN supercell, relaxed in a fixed cell and corrected for its strain", "program": "dft", "known_error": "In pure non-magnetic metals, plain r²SCAN missed 22 measured heats of solution by 0.13 eV on average and up to 0.5, 32 changes of volume by 0.6 Å³ and up to 3.8, with transition metals' the worst, and 18 bindings with a vacancy by 0.07 eV and up to 0.2, and all three heats at saturation were 0.3 to 0.7 eV too high; no compound was checked."}, "notes": ["One atom of B took the place of one of Ge in a supercell of 50 atoms that repeats every 9.4 Å, and the atoms were relaxed in the fixed cell."], "caution": "The crystal's structure or ground state is in some doubt; see the notes after the results.", "values": {"replaces": "Ge", "heat_of_solution_from_its_element_eV": -0.18, "chemical_potential_of_the_replaced_atom_for_that_heat_from_its_element_eV": -1.11, "heat_of_solution_at_saturation_eV": 0.42, "change_of_volume_Å3_per_solute_atom": -6.5}, "structure": {"cell": {"a": 4.19, "c": 10.648}, "sites": [["La", "2a", 0, 0, 0], ["Rh", "4d", 0, 0.5, 0.25], ["Ge", "4e", 0, 0, 0.3714]], "relaxed_in": "r²SCAN", "starting_structure": "a calculated one from the Materials Project"}, "ground_state": {"method": "r²SCAN", "program": "dft", "energy_above_hull_meV_per_atom": 0, "magnetic_order": "none"}, "notes_on_the_results": {"notes": ["Its heat of solution on Ge is −0.18 eV, counted from α-rhombohedral B (space group R-3m), so dissolving it gives off heat. That is for the growth of the host that favours the solute most, with a chemical potential, counted from the element at 0 K, of −1.11 eV for Ge, in equilibrium with solid LaRh₂Ge from OQMD. At saturation the heat on Ge is 0.42 eV, with chemical potentials, counted from the elements at 0 K, of −0.53 eV for B and −1.04 eV for Ge, in equilibrium with solid La₃Rh₄Ge₄ from the Materials Project, solid La₂RhB₁₀ (structure by analogy) and solid La₂Rh₅B₄ from the Materials Project. That heat depends on how stable solid La₂RhB₁₀ really is, for which only a predicted structure was used. The higher the heat at saturation, the less dissolves there. The other elements' sites weren't calculated, and may be cheaper.", "Relaxing moves the nearest atoms: 4 Rh by 0.08 Å inwards; 1 Ge by 0.04 Å outwards. The B ends 0.58 Å off the site, and as nearest neighbours has 4 Rh at 2.13 Å. By the cell's stress and the host's bulk modulus, each atom of B would shrink the crystal by 6.5 Å³, or 35% of a mean atom's volume. For the fixed cell's strain, 0.01 eV has been taken off its energy there. This state has no moments, and no run started with one on the solute.", "No site between the atoms was calculated, and B usually prefers one in a metal. The cell was relaxed again after the B had been pushed 0.3 Å off its place, so that no symmetry could hold it. That gained no more than 0.02 eV. A lower form may still have been missed. Zero-point motion and the entropy of vibrations are left out.", "The remaining notes are on the crystal's structure and ground state.", "Learned potentials relaxed some other structures of this formula and put them higher, and DFT didn't calculate them, so one may still be lower."]}, "run_times": {"this_property": ["Choice of a supercell: 3 s on 16 vCPUs (AMD EPYC).", "r²SCAN single point, 5 runs: from 23 s (5 atoms, 1,680 k-points) to 5.2 min (50 atoms, 168 k-points) on 16 vCPUs (AMD EPYC), summing to 8.2 min.", "r²SCAN relaxation in a fixed cell, 3 runs (50 atoms, 18 k-points): from 51 s (4 steps) to 71 s (6 steps) on 16 vCPUs (AMD EPYC), summing to 3.2 min.", "Together these used 3.0 vCPU-hours.", "Its runs, timed or not, include those on the perfect crystal, but not any shared ones behind its elements' energies and its competing phases."]}}